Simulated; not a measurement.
{"formula": "Au2SnGe", "space_group": "R-3m", "property": "band gap", "method": {"name": "HSE06, without phonons or spin–orbit coupling", "program": "dft", "known_error": "In our tests HSE06 closed several narrow gaps, of up to 0.3 eV, and an optical one of 0.75 eV. A zero can also be false where the real crystal has a lower symmetry."}, "structure": {"cell": {"a": 3.977, "c": 18.498}, "sites": [["Au", "6c", 0, 0, 0.2416], ["Sn", "3a", 0, 0, 0], ["Ge", "3b", 0, 0, 0.5]], "relaxed_in": "r²SCAN", "starting_structure": "a calculated one from the Alexandria database"}, "values": {"band_gap_eV": 0.0, "band_gap_with_spin_orbit_eV": null}, "ground_state": {"method": "r²SCAN", "program": "dft", "energy_above_hull_meV_per_atom": 96, "band_gap_eV": 0.0, "band_gap_with_spin_orbit_eV": 0.0, "magnetic_order": "none"}, "notes_on_the_results": {"notes": ["HSE06 with spin–orbit coupling wasn't run, since so plain a metal would have no gap with it either.", "The remaining notes are on the crystal's structure and ground state.", "The crystal's relaxation began in space group C2/m with 4 atoms in the primitive cell, and ended within 0.03 Å of the higher symmetry of space group R-3m."]}, "run_times": {"this_property": ["HSE06 single point with band energies (4 atoms, 196 k-points, bands at 9 k-points): 19 s on 16 vCPUs (AMD EPYC)."]}}